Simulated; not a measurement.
{"formula": "PbVO2(SeO3)F", "space_group": "Pbca", "property": "each d shell's own U and V, and the gap and moments with them", "method": {"name": "linear response for U and V in r²SCAN, starting from the crystal as relaxed in r²SCAN", "program": "dft", "settings": {"element": "V"}, "run_in": "r²SCAN+U+V", "as_run": ["The DFT code calculated U and V by linear response in r²SCAN, without spin and with no atom moved, and repeated that until they were self-consistent."], "by_quantity": ["band gap: r²SCAN with its own U and V"], "in_general": "U, the repulsion within a d shell, and V, that with the ligands' p shells, come from their occupations' response to shifted levels, self-consistently in r²SCAN, on the ground state's structure and magnetic order. A U belongs to its functional and orbitals, here the 2+ ions'. Gaps missed measured ones by 0.4 eV on average in chlorides, bromides and chalcogenides, and 1 in oxides. MnF₂'s is over 3 eV too narrow. The DFT code calculates the states, their responses and each U and V. Our own scripts take means, gaps and orbitals' shares from its outputs, and the middle of any V that it gives only as a range.", "caveats": ["U and V are calculated, but the orbitals on which they act were chosen here partly for giving gaps nearer to some measured ones, perhaps including this crystal's."]}, "notes": ["The DFT code calculated U and V by linear response in r²SCAN, without spin and with no atom moved, and repeated that until they were self-consistent."], "caution": "Some of these results are doubtful; see the notes after them.", "values": {"mean_U_by_linear_response_in_r²SCAN_in_eV": 6.77, "mean_V_to_the_ligands_by_linear_response_in_r²SCAN_in_eV": 1.28, "band_gap_by_r²SCAN+U+V_in_eV": 4.0, "band_gap_by_r²SCAN+U_with_its_own_U_and_no_V_in_eV": 3.5, "largest_moment_of_an_atom_by_r²SCAN+U+V_in_μB": 0}, "structure": {"cell": {"a": 8.159, "b": 12.974, "c": 9.848}, "sites": [["Pb", "8c", 0.1463, 0.1744, 0.2387], ["V", "8c", 0.0821, 0.5969, 0.9492], ["Se", "8c", 0.1733, 0.5884, 0.5517], ["O", "8c", 0.0463, 0.016, 0.3732], ["O", "8c", 0.1323, 0.6074, 0.3873], ["O", "8c", 0.139, 0.1515, 0.5669], ["O", "8c", 0.1766, 0.6676, 0.8386], ["O", "8c", 0.2313, 0.0409, 0.055], ["F", "8c", 0.0974, 0.7011, 0.0999]], "relaxed_in": "r²SCAN", "starting_structure": "a measured one from the Crystallography Open Database"}, "notes_on_the_results": {"notes": ["U: V 6.77 eV. V: V–F 1.35 eV at 2.01 Å; V–O 1.56 eV at 1.62 Å and 0.74 eV at 2.29 Å, with 1.27 to 1.38 eV at lengths between.", "Raising the d levels of one V atom drives electrons out of its shell at 0.455 per eV with the potential held, and at 0.116 once the other electrons have responded. U is roughly the difference of those two rates' reciprocals.", "Occupations of the natural d orbitals, out of 1: V, 2.96 electrons, 0.38, 0.34, 0.27 × 2, 0.23 of each spin.", "Band gap: U and V give 4.00 eV, the same U alone gives 3.50 eV, and plain r²SCAN gives 3.01 eV.", "A fluoride's gap can be far too narrow here: MnF₂'s is 4.6 eV, where experiments give 8 to 10 (as quoted by Acharya et al., arXiv:2204.11081).", "Within 0.3 eV of the k-mesh's band edges, the valence band is 69% O p, 5% F p, 3% Se p and 21% other orbitals, and the conduction band 63% V d, 16% O p and 9% Se p. Here d is counted on the 2+ ions' orbitals, and the other orbitals are all the rest, such as s bands and the other cations' empty shells."], "on_the_method": {"caveats": ["A fluoride's gap can be far too narrow here: MnF₂'s is 4.6 eV, where experiments give 8 to 10 (as quoted by Acharya et al., arXiv:2204.11081)."]}}, "run_times": {"this_calculation": ["r²SCAN+U+V self-consistent Hubbard parameters by DFPT with ground states and bands (72 atoms, 2 k-points, 2-point q-mesh): 34 min on 60 vCPUs (AMD EPYC)."]}}